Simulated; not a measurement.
{"formula": "YTa3N6", "space_group": "P2_1/m", "property": "large polarons", "method": {"name": "r²SCAN, by Fröhlich's model and Feynman's solution of it, from the band masses, the Born charges and the vibrations at Γ", "program": "dft", "known_error": "In our tests on six simple semiconductors and halides, the electrons' coupling lay within 20% of the value that follows from measurements in five (listed by Devreese, arXiv:cond-mat/0004497) and was half of it in CuCl (whose measured phonon we took from memory), and holes, edges of d or f bands and compounds of Pb, Bi or Po weren't tested."}, "notes": ["Spin–orbit coupling is left out. Where an edge is made of the levels of Ta, other than s levels, it can change that carrier's mass severalfold, and the other values change with the mass.", "Masses are in electron masses, at the polar phonons' energy from each band edge, and α is the Fröhlich coupling. The model leaves out short-range forces, which can trap a carrier whatever its α.", "Here k is in the reciprocal vectors of the cell that is given."], "caution": "Some of these results are doubtful; see the notes after them.", "structure": {"cell": {"a": 8.531, "b": 3.151, "c": 8.862, "beta": 107.64}, "sites": [["Y", "2e", 0.0761, 0.25, 0.1959], ["Ta", "2e", 0.1641, 0.25, 0.5853], ["Ta", "2e", 0.4849, 0.25, 0.3273], ["Ta", "2e", 0.6807, 0.25, 0.0098], ["N", "2e", 0.1389, 0.25, 0.9496], ["N", "2e", 0.3866, 0.25, 0.5332], ["N", "2e", 0.4719, 0.25, 0.0956], ["N", "2e", 0.6928, 0.25, 0.767], ["N", "2e", 0.7542, 0.25, 0.2732], ["N", "2e", 0.9259, 0.25, 0.5918]], "relaxed_in": "r²SCAN", "starting_structure": "a calculated one from the Alexandria database"}, "values": {"electron_frohlich_coupling": null, "electron_polaron_binding_meV": null, "electron_polaron_mass_m_e": null, "hole_frohlich_coupling": null, "hole_polaron_binding_meV": null, "hole_polaron_mass_m_e": null, "mean_longitudinal_polar_phonon_meV": null}, "ground_state": {"method": "r²SCAN", "program": "dft", "energy_above_hull_meV_per_atom": 58, "magnetic_order": "none"}, "notes_on_the_results": {"notes": ["A polar vibration is so soft that the coupling depends on small errors in the forces. The lowest polar one lies at 3i cm⁻¹, and its kinetic energy is 78% Ta and 13% Y. Adding (2.5 meV)² to the square of each vibration's energy changes the coupling by more than our limit of 8%.", "ε∞ is 11.35 and ε₀ is too large to be sure of, and 1/ε∞ − 1/ε₀, as a mean over directions, is 0.0873. The longitudinal polar modes that screen most lie between 5 and 87 meV. One mean stands for them only roughly. Of all this, only ε∞ counts as a value.", "Electrons, at Γ: the conductivity mass is 0.77, and α uses ⟨√m⟩² = 0.95. Summed over the polar modes, α is 1.93, and with a mean phonon of 38 meV the length √(ħ/2mω) is 10.2 Å. The polaron is bound by 76.2 meV, and its mass is 1.3. With the band's anisotropy, the coupling is taken to add to the polaron's mass as α = 2.71 would in a round band. By direction and band, the masses run from about 0.42 to 6.8 or more, so one mass stands for them only roughly. None of these numbers for the electrons counts as a value, since they rest on that soft vibration.", "Holes, at Γ: the conductivity mass is 0.71, and α uses ⟨√m⟩² = 0.79, over 2 bands. Summed over the polar modes, α is 1.71, and with a mean phonon of 40 meV the length √(ħ/2mω) is 11.0 Å. The polaron is bound by 69.6 meV, and its mass is 1.0. The bands' mixing, which is left out, would make the polaron heavier. By direction and band, the masses run from about 0.23 to 1.9 or more, so one mass stands for them only roughly. Another valley at a point near k = (0.5, 0.14, −0.01), 0.13 eV further from the gap, is left out. None of these numbers for the holes counts as a value, since they rest on that soft vibration.", "The lowest vibration at Γ, at 3i cm⁻¹, is too near zero to tell whether the crystal would distort.", "With so narrow a calculated gap, ε∞ and a light band's mass can be far off, and the polarons' values with them.", "The remaining notes are on the crystal's structure and ground state.", "At its size, the gap in r²SCAN is typically 20 to 40% too narrow, by our tests, and can be under half the real one."]}, "run_times": {"this_property": ["r²SCAN DFPT Γ-point phonons, permittivity and Born charges with their ground state (20 atoms, 90 k-points, further k-points of its own for the field's response): 2.9 min on 16 vCPUs (AMD EPYC).", "r²SCAN DFPT Γ-point phonons with their ground state (20 atoms, 384 k-points): 2.7 min on 16 vCPUs (AMD EPYC).", "r²SCAN single point with band energies, 4 runs (20 atoms, 90 k-points): from 8 s (bands at 15 k-points) to 16 s (bands at 105 k-points) on 16 vCPUs (AMD EPYC), summing to 40 s.", "Together these used 1.7 vCPU-hours."]}}